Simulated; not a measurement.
{"formula": "CaZn2(O2)(PO4)2", "space_group": "Pbcn", "property": "band gap", "method": {"name": "HSE06, without phonons or spin–orbit coupling", "program": "dft", "known_error": "We have no test on such magnets, and in our tests on 44 magnetic insulators of 3d metals HSE06 missed the measured gap by 0.7 eV on average."}, "notes": ["Coordinates of k are in the reciprocal axes of the conventional cell.", "The remaining notes are on the crystal's structure and ground state.", "r²SCAN can choose the wrong magnetic order, or give one to a crystal that really has none."], "structure": {"cell": {"a": 16.463, "b": 7.43, "c": 6.655}, "sites": [["Ca", "4c", 0, 0.1215, 0.25], ["Zn", "8d", 0.2132, 0.4875, 0.2171], ["P", "8d", 0.1491, 0.1768, 0.9608], ["O", "8d", 0.0225, 0.4392, 0.4783], ["O", "8d", 0.0738, 0.0581, 0.9535], ["O", "8d", 0.1424, 0.2853, 0.1589], ["O", "8d", 0.1552, 0.2948, 0.7748], ["O", "8d", 0.2275, 0.0561, 0.9702]], "relaxed_in": "r²SCAN", "starting_structure": "a calculated one from the Alexandria database"}, "values": {"band_gap_eV": 3.43, "gap_type": "direct", "valence_top_at": "zone-boundary point k = (0.5, 0.5, 0)", "conduction_bottom_at": "zone-boundary point k = (0.5, 0.5, 0)", "least_direct_gap_eV": 3.43, "sizes_of_the_largest_moments_within_atomic_spheres_μB": {"O": 0.56}}, "ground_state": {"method": "r²SCAN", "program": "dft", "energy_above_hull_meV_per_atom": 35, "band_gap_eV": 1.81, "magnetic_order": "antiferromagnetic"}, "notes_on_the_results": {"notes": ["The conduction bands are as low at the zone-boundary point k = (0, 0, 0.5), to within 0.01 eV."]}, "run_times": {"this_property": ["HSE06 single point with band energies (60 atoms, 12 k-points, bands at 7 k-points, spin-polarised): 93 s on 32 vCPUs (Intel Xeon)."]}}